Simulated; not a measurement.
{"formula": "Cs3PrAc2Te6", "space_group": "C2/m", "property": "band gap", "method": {"name": "HSE06, without phonons or spin–orbit coupling, but for the values that name the coupling", "program": "our DFT code", "known_error": "In our tests on six semiconductors with 4f electrons in the core, HSE06's gap was narrower than the measured one, mostly an edge of absorption, by 0.35 eV on average and by up to 0.6."}, "notes": ["HSE06's band edges were sought on its k-mesh, at points where the ground state's bands lie at or near their edges, and where its own levels pointed to a narrower gap. So a place that symmetry doesn't fix is usually taken from those bands, and is only rough.", "Real 4f levels can lie within the gap, and absorb light below it.", "Coordinates of k are in the reciprocal axes of the conventional cell.", "The remaining notes are on the crystal's structure and ground state.", "Pr is calculated as trivalent, with its 4f electrons held in the core, so their moment and levels are left out. Its PAW file is pslibrary's, regenerated with an added f projector that was set by agreement with VASP.", "The ground state's values with spin–orbit coupling are our DFT code's without it, plus the changes that VASP finds in r²SCAN, since our DFT code can't add it with our PAW files that hold 4f electrons in the core."], "caution": "The crystal's structure or ground state is in some doubt; see the notes after the results.", "values": {"band_gap_eV": 2.31, "gap_type": "indirect", "valence_top_at": "Γ", "conduction_bottom_at": "zone-boundary point k = (0, 1, 0)", "least_direct_gap_eV": 2.64, "least_direct_gap_at": "near k = (0.5, 0.34, −0.45)", "band_gap_with_spin_orbit_eV": 2.02, "least_direct_gap_with_spin_orbit_eV": 2.46}, "structure": {"cell": {"a": 8.312, "b": 14.396, "c": 9.306, "beta": 107.33}, "sites": [["Cs", "2a", 0, 0, 0], ["Cs", "4g", 0, 0.3308, 0], ["Pr", "2d", 0, 0.5, 0.5], ["Ac", "4h", 0, 0.1664, 0.5], ["Te", "4i", 0.2442, 0, 0.7034], ["Te", "8j", 0.2293, 0.3381, 0.7022]], "relaxed_in": "r²SCAN+rVV10", "starting_structure": "a calculated one from the Alexandria database"}, "ground_state": {"method": "r²SCAN+rVV10", "program": "our DFT code", "energy_above_hull_meV_per_atom": 3, "band_gap_eV": 1.93, "band_gap_with_spin_orbit_eV": 1.64, "magnetic_order_without_4f_moments": "none"}, "notes_on_the_results": {"notes": ["The gap with spin–orbit coupling is HSE06's, less the 0.29 eV that the coupling takes from the gap in VASP's r²SCAN on this structure. That is only an estimate, and may be too wide, since VASP's band edges weren't searched for. The least direct gap with it is estimated in the same way. The coupling can't be added in our DFT code, since our PAW files with 4f electrons in the core are only scalar-relativistic.", "The remaining notes are on the crystal's structure and ground state.", "The ground state's band edges weren't searched for again with spin–orbit coupling, so its gap with that may be too wide."]}, "run_times": {"this_property": ["Our DFT code, HSE06 single point with band energies (12 atoms, 18 k-points, bands at 6 k-points): 4.5 min on 32 vCPUs (Intel Xeon)."]}}